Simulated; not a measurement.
{"formula": "Ca3Ce2UAs6", "space_group": "C2/m", "property": "electric field gradients and quadrupole couplings", "method": {"name": "r²SCAN+rVV10", "program": "dft", "known_error": "In our tests on 74 crystals, none a known magnet or with a U, 83 quadrupole couplings lay typically 10% from the measured ones, but small ones can be far off, and in four salts with nearly degenerate d orbitals Fe's Mössbauer splittings were mostly 1.6 to 3 times too large."}, "notes": ["The gradients are for atoms at rest. Vzz is the tensor's principal value of largest size. A coupling is the size of eQVzz/h, for the isotope's tabulated quadrupole moment Q (Stone, IAEA, INDC(NDS)-0833, 2021). A site's number counts its element's sites in the structure's order.", "Spin–orbit coupling is left out, which can move the gradients at and beside Ce and U. In our tests it moved some heavy elements' by next to nothing, and Bi's in Bi₂Se₃ by over half.", "The gradients are those of the magnetic state, whose order, uneven filling of the orbitals or slight distortion can give a site a gradient or an asymmetry that the structure's symmetry forbids. Where it makes a site's atoms differ, the largest is given. An NQR line leaves out the hyperfine field of that order, which would split it.", "The remaining notes are on the crystal's structure and ground state.", "r²SCAN leaves the 4f electron of trivalent Ce at the Fermi level, which can make an insulator a metal. A partly filled 4f shell has several states in r²SCAN, and a calculation can end in one that is up to 0.1 eV per atom above the lowest.", "A partly filled 5f shell has several states in r²SCAN, and a calculation can end in one that is up to 0.1 eV per atom above the lowest, with another gap and another ranking of the magnetic orders. In our tests, r²SCAN's volumes for metals with moments on uranium ran from 4% too small to 7% too large.", "r²SCAN+rVV10 can give a metal moments that are too large, or that the real one lacks, and can choose the wrong order."], "caution": "Some of these results are doubtful; see the notes after them.", "structure": {"cell": {"a": 7.315, "b": 12.668, "c": 7.219, "beta": 109.76}, "sites": [["Ca", "2a", 0, 0, 0], ["Ca", "4g", 0, 0.3311, 0], ["Ce", "4h", 0, 0.1664, 0.5], ["U", "2d", 0, 0.5, 0.5], ["As", "4i", 0.257, 0, 0.7333], ["As", "8j", 0.2392, 0.3391, 0.7351]], "relaxed_in": "r²SCAN+rVV10", "starting_structure": "a calculated one from the Alexandria database"}, "values": {"sites": {"Ca1": {"Vzz_1e21_V_per_m2": 1.18, "asymmetry": 0.66, "isotope": "43Ca", "quadrupole_coupling_size_MHz": 1.17, "highest_NQR_line_MHz": 0.239}, "Ca2": {"Vzz_1e21_V_per_m2": -0.71, "asymmetry": 0.16, "isotope": "43Ca", "quadrupole_coupling_size_MHz": 0.7, "highest_NQR_line_MHz": 0.15}, "Ce": {"Vzz_1e21_V_per_m2": null}, "U": {"Vzz_1e21_V_per_m2": null}, "As1": {"Vzz_1e21_V_per_m2": 1.16, "asymmetry": 0.65, "Vzz_axis": "at 46° to its shortest bond (to U)", "isotope": "75As", "quadrupole_coupling_size_MHz": 8.7, "highest_NQR_line_MHz": 4.65}, "As2": {"Vzz_1e21_V_per_m2": 1.26, "asymmetry": 0.54, "Vzz_axis": "at 46° to its shortest bond (to U)", "isotope": "75As", "quadrupole_coupling_size_MHz": 9.48, "highest_NQR_line_MHz": 4.96}}}, "ground_state": {"method": "r²SCAN+rVV10", "program": "dft", "energy_above_hull_meV_per_atom": 3, "magnetic_order": "antiferromagnetic"}, "notes_on_the_results": {"notes": ["In 10²¹ V/m², Vzz comes out as +3.55 (asymmetry 0.03) at Ce and +6.35 (asymmetry 0.23) at U. That isn't given as a value, since the f shell may be partly filled, and this calculation can't be relied on for which of its orbitals are filled.", "By Löwdin's projections, As1's p orbital along the axis of Vzz holds 1.30 electrons, and the two across it 1.31 each on average; As2's p orbital along the axis of Vzz holds 1.31 electrons, and the two across it 1.32 each on average. These counts move charge from anions to cations, so they compare only between sites with like neighbours, and to about 0.03 electron. In our tests an imbalance of under 0.2 electron followed the gradient poorly.", "At Ca1 and Ca2, a coarser mesh of k-points may change the gradient by up to a quarter, or by 0.04 × 10²¹ V/m² where it is small.", "The remaining notes are on the crystal's structure and ground state.", "The ground state's moments on uranium are the spins alone, without the orbital moments that spin–orbit coupling brings. The real moments on uranium, and their order, may be quite different, and in many such metals they vanish.", "The ground state's Fermi level lies less than 0.1 eV above a gap of about 0.5 eV, with 2 electrons between them for every 24 atoms, and less than 0.1 eV below a gap of about 0.3 eV, with 2 holes between them for every 24 atoms. DFT can miss strong correlation in the 5f bands of uranium, so the real states at the Fermi level may be quite different."]}, "run_times": {"this_property": ["r²SCAN+rVV10 single point with electric field gradients, 2 runs (24 atoms, spin-polarised): 8.2 min (144 k-points) and 17 min (300 k-points) on 16 vCPUs (Intel Xeon).", "r²SCAN+rVV10 single point (24 atoms, 144 k-points, spin-polarised): 9.0 min on 16 vCPUs (Intel Xeon).", "Together these used 9.0 vCPU-hours."]}}